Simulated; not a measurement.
{"formula": "MoTe2", "space_group": "P6_3/mmc", "property": "a dopant's or impurity's charge states, levels and formation energy", "of": {"defect": "interstitial Cl"}, "series": ["Guests between the atoms in MoTe2 (P6_3/mmc)", "Cl between the atoms in different crystals"], "results": {"r²SCAN+rVV10": {"method": {"name": "r²SCAN+rVV10 supercell at one k-point, searched from several starting structures in PBEsol, corrected for its size, and set against HSE06's band edges, with the energies of the states that are stable or nearly so from a larger supercell of 114 atoms at four k-points", "program": "VASP 6.6.1 for the supercells and the alignment of the band edges, and our DFT code for the host's permittivities, gap in HSE06 and competing phases, with our own scripts for the search, the relaxations and the size correction", "known_error": "As it's run here, against 10 measured levels of interstitials (all in Si or Ge), this method was 0.08 eV off on average, or 7% of the gap (18% at worst), where guessing mid-gap is 27% off. Any that it didn't find in the gap (2) count as at its edge. That passed our mark. The tests of the method as it's run here weren't blind: the calculation, and our rules for which values count, were refined after results on those cases had been seen, though nothing was fitted to them. Formation energies were checked only for 8 interstitial 3d metals in Si, and were 0.43 eV (16%) from measured ones on average, and mostly too low.", "formation_energies": "They are VASP's, all lowered by 0.06 eV, which is our DFT code's difference from it on single points at a charge of −1, each with its own elements. That is because VASP's PAW files here are lighter."}, "values": {"host_band_gap_in_HSE06_eV": 1.19, "stable_charges": [1, -1], "transition_levels": [{"charges": "+1/-1", "above_valence_band_eV": 0.39, "below_conduction_band_eV": 0.8}], "formation_energy_with_fermi_level_at_valence_band_top_eV": {"+1": 2.27, "-1": 3.04}, "formation_energy_with_fermi_level_in_mid_gap_eV": 2.44, "growth_for_these_energies": {"favours_the_defect": "most", "chemical_potentials_from_elements_at_0_K_eV": {"Cl": -1.38}, "in_equilibrium_with": ["elemental Te", "solid MoCl₃ from the Materials Project"]}}, "bader_charges": {"method": "Bader's partition of r²SCAN+rVV10's density in our DFT code, on VASP's structures and spins, in units of e. They are usually much smaller than formal charges.", "by_the_cell's_charge": {"+1": {"guest": -0.55, "nearest_neighbours": [{"element": "Te", "count": 1, "mean_charge": 0.24, "in_the_perfect_crystal": -0.34}]}, "−1": {"guest": -0.67, "nearest_neighbours": [{"element": "Te", "count": 6, "mean_charge": -0.23, "in_the_perfect_crystal": -0.34}]}}}, "second_code": {"method": "Our DFT code repeated the stable states in r²SCAN+rVV10 as single points on VASP's structures and spins, with its own PAW files and its own energies of the elements. It then searched each for a lower electronic state, with the spin free and the atoms held. The structures, the band edges, any change in a larger supercell and any hydrogen-like estimate are taken from the first calculation, so those aren't checked.", "levels_above_valence_band": {"(+1/−1)": {"VASP_eV": 0.39, "dft_eV": 0.39, "difference_as_percent_of_the_gap": 0.3}}, "formation_energy_from_the_elements_in_mid_gap": {"VASP_eV": 1.12, "dft_eV": 1.06, "difference_as_percent": -4.9}, "search_by_charge": {"+1": "It found no state more than 0.05 eV lower.", "−1": "It found no state more than 0.05 eV lower."}}}, "HSE06": {"method": {"name": "HSE06 supercell at one k-point, with the atoms relaxed from where r²SCAN+rVV10 left them after a search in PBEsol, and corrected for its size, with r²SCAN+rVV10's changes of energy in a larger supercell of 114 atoms at four k-points", "program": "Our DFT code, after the semilocal runs in VASP 6.6.1, with our own scripts for the search, the relaxations and the size correction", "known_error": "As it's run here, against 9 measured levels of interstitials (all in Si or Ge), this method was 0.13 eV off on average, or 12% of the gap (28% at worst), where guessing mid-gap is 26% off. Any that it didn't find in the gap (2) count as at its edge. That missed our pass mark, since it lacked over a fifth of the levels. It gave no value for 1 more. The tests of the method as it's run here weren't blind: the calculation, and our rules for which values count, were refined after results on those cases had been seen, though nothing was fitted to them."}, "values": {"host_band_gap_eV": 1.21, "stable_charges": [1, -1], "transition_levels": [{"charges": "+1/-1", "above_valence_band_eV": 0.31, "below_conduction_band_eV": 0.9}]}}, "DD-RSH-CAM": {"method": {"name": "DD-RSH-CAM supercell at one k-point, with the atoms relaxed from where r²SCAN+rVV10 left them after a search in PBEsol, and corrected for its size, with r²SCAN+rVV10's changes of energy in a larger supercell of 114 atoms at four k-points", "program": "Our DFT code, after the semilocal runs in VASP 6.6.1, with our own scripts for the search, the relaxations and the size correction", "known_error": "As it's run here, against 9 measured levels of interstitials (all in Si or Ge), this method was 0.23 eV off on average, or 20% of the gap (54% at worst), and mostly too high, where guessing mid-gap is 26% off. Any that it didn't find in the gap (2) count as at its edge. That missed our pass mark, since it lacked over a fifth of the levels. It gave no value for 1 more. The tests of the method as it's run here weren't blind: the calculation, and our rules for which values count, were refined after results on those cases had been seen, though nothing was fitted to them."}, "values": {"host_band_gap_eV": 1.14, "stable_charges": [1, -1], "transition_levels": [{"charges": "+1/-1", "above_valence_band_eV": 0.3, "below_conduction_band_eV": 0.84}]}}}, "agreement": "The functionals r²SCAN+rVV10, HSE06 and DD-RSH-CAM agree that this defect can turn positive (a donor level) or negative (an acceptor level), and that it is stable at a charge of +1 and −1. A level counts here however deep it is, and needn't dope the crystal. The one level that can be compared is (+1/−1): r²SCAN+rVV10, HSE06 and DD-RSH-CAM put it 33%, 26% and 26% of the way up their gaps, and differ by 7% of the gap. These results aren't independent: the hybrids start from r²SCAN+rVV10's structures and spins, or from each other's, and try no other charge, and r²SCAN+rVV10 takes HSE06's band edges.", "formation_energy_from_the_elements_in_mid_gap": {"about": "The guest comes from its element at 0 K, and any atom that it replaces returns to its own, so no compound limits their chemical potentials. The Fermi level is in the middle of HSE06's gap, and each method has its own lowest charge there. The elements have r²SCAN's structures and magnetic orders in each method, but for weak moments and moves worth under 0.05 eV, and any change that r²SCAN found in a larger supercell is added in each. Unless it's noted otherwise, the r²SCAN and rev-vdW-DF2 values are VASP's, shifted by our DFT code's difference from it on single points in r²SCAN. The HSE06 value comes from the same code and supercells as its levels, with no dispersion forces. The rev-vdW-DF2 value comes from single points in VASP on r²SCAN's structures and spins, at each charge within 0.5 eV of the lowest in r²SCAN. HSE06's and rev-vdW-DF2's formation energies haven't been checked against measurements.", "r²SCAN+rVV10": {"program": "VASP, shifted towards our DFT code", "charge": -1, "energy_eV": 1.06}, "HSE06": {"program": "our DFT code", "charge": -1, "energy_eV": 1.21, "by_charge_with_fermi_level_at_valence_band_top_eV": {"+1": 1.19, "−1": 1.81}}, "rev-vdW-DF2": {"program": "VASP, shifted towards our DFT code", "charge": -1, "energy_eV": 0.85}, "agreement": {"on_the_sign": "they agree", "spread_eV": 0.36, "spread_as_percent_of_the_mean_size": 35}}, "explaining_quantities": {"about": "These are for the first supercell, and the charges that came out stable, except those whose energy is only an estimate. Each functional relaxes from the last one's structure, and stops once it's predicted to gain under 8 meV more (16 in r²SCAN, after its first step), so distances may be a few hundredths of an Å off its own minimum, or still the last one's. One k-point can split bonds that should be equal, by as much as 6% for a soft centre in a narrow gap, and so a splitting of that size doesn't show a real distortion. A guest's move off its site may be false too. Orbitals are Kohn–Sham ones at the supercell's one k-point, which misses the band edges, and count from that functional's own valence-band top with no correction for the cell's charge, so they aren't transition levels. The nearest atoms needn't all be bonded.", "host_band_edges_on_r²SCAN+rVV10's_structure_with_the_mean_potentials_aligned": {"r²SCAN+rVV10": {"valence_band_top_eV": 0.0, "conduction_band_bottom_eV": 0.86}, "HSE06": {"valence_band_top_eV": -0.25, "conduction_band_bottom_eV": 0.94}}, "host_static_permittivity_in_r²SCAN_principal_values": [8.9, 20.4, 20.4], "r²SCAN+rVV10": {"moments_and_shares": "within VASP's atomic spheres", "by_charge": {"+1": {"nearest_atoms_Å": {"Te": [2.32, 3.06, 3.09, 3.1]}, "largest_move_of_a_host_atom_Å": 0.94, "the_cell's_moment_μB": 0, "highest_filled_orbital": {"eV": 0.0, "percent_on_the_guest": 0}, "lowest_empty_orbital": {"eV": 0.75, "percent_on_the_guest": 0}}, "-1": {"nearest_atoms_Å": {"Te": [2.9, 2.9, 2.9, 2.9, 2.91, 2.91]}, "largest_move_of_a_host_atom_Å": 0.23, "the_cell's_moment_μB": 0, "highest_filled_orbital": {"eV": 0.03, "percent_on_the_guest": 0}, "lowest_empty_orbital": {"eV": 1.09, "percent_on_the_guest": 0}}}}, "HSE06": {"moments_and_shares": "Hirshfeld's and Voronoi's, in our DFT code", "by_charge": {"+1": {"nearest_atoms_Å": {"Te": [2.31, 3.06, 3.08, 3.09]}, "largest_move_of_a_host_atom_Å": 0.89, "the_cell's_moment_μB": 0, "highest_filled_orbital": {"eV": 0.0, "percent_on_the_guest": 0}, "lowest_empty_orbital": {"eV": 1.11, "percent_on_the_guest": 0}}, "-1": {"nearest_atoms_Å": {"Te": [2.9, 2.9, 2.9, 2.9, 2.91, 2.91]}, "largest_move_of_a_host_atom_Å": 0.22, "the_cell's_moment_μB": 0, "highest_filled_orbital": {"eV": 0.02, "percent_on_the_guest": 0}, "lowest_empty_orbital": {"eV": 1.45, "percent_on_the_guest": 0}}}}, "DD-RSH-CAM": {"moments_and_shares": "Hirshfeld's and Voronoi's, in our DFT code", "by_charge": {"+1": {"nearest_atoms_Å": {"Te": [2.31, 3.05, 3.08, 3.08]}, "largest_move_of_a_host_atom_Å": 0.9, "the_cell's_moment_μB": 0, "highest_filled_orbital": {"eV": 0.02, "percent_on_the_guest": 0}, "lowest_empty_orbital": {"eV": 1.08, "percent_on_the_guest": 0}}, "-1": {"nearest_atoms_Å": {"Te": [2.9, 2.9, 2.9, 2.9, 2.91, 2.91]}, "largest_move_of_a_host_atom_Å": 0.22, "the_cell's_moment_μB": 0, "highest_filled_orbital": {"eV": 0.05, "percent_on_the_guest": 0}, "lowest_empty_orbital": {"eV": 1.39, "percent_on_the_guest": 0}}}}}, "structure": {"host": {"relaxed_in": "r²SCAN+rVV10", "relaxed_by": "our DFT code", "cell": {"a": 3.542, "c": 14.181}, "sites": [["Mo", "2c", "1/3", "2/3", 0.25], ["Te", "4f", "1/3", "2/3", 0.6235]], "starting_structure": "a measured one from the Crystallography Open Database"}, "defect_in_r²SCAN+rVV10": {"supercell_vectors_Å": [[10.627, 0.0, 0.0], [5.313, 9.203, 0.0], [0.0, 0.0, 14.181]], "the_16_nearest_atoms_from_the_guest_by_charge_Å": {"+1": [["Te", 0.02, -0.03, -2.32], ["Te", 0.02, 2.08, 2.25], ["Te", -1.81, -1.09, 2.25], ["Te", 1.84, -1.08, 2.24], ["Te", -1.74, 3.03, -1.49], ["Te", 1.77, 3.03, -1.5], ["Te", -3.51, -0.06, -1.5], ["Te", 3.55, -0.05, -1.5], ["Te", -1.77, -3.09, -1.5], ["Te", 1.8, -3.1, -1.49], ["Mo", 0.02, -0.04, 3.97], ["Mo", 0.01, 2.31, -3.45], ["Mo", -1.99, -1.2, -3.45], ["Mo", 2.04, -1.21, -3.45], ["Te", -3.52, 2.01, 2.17], ["Te", 3.56, 2.01, 2.17]], "-1": [["Te", 0.0, -2.14, 1.95], ["Te", 0.0, 2.14, -1.95], ["Te", -1.85, 1.08, 1.95], ["Te", 1.86, -1.08, -1.95], ["Te", -1.87, -1.08, -1.95], ["Te", 1.87, 1.08, 1.95], ["Mo", -1.77, 1.02, -3.67], ["Mo", 1.77, -1.02, 3.67], ["Mo", 0.0, -2.05, -3.67], ["Mo", 0.0, 2.05, 3.67], ["Mo", 1.78, 1.03, -3.67], ["Mo", -1.78, -1.03, 3.68], ["Te", -3.54, 2.04, -1.86], ["Te", 3.54, -2.03, 1.86], ["Te", -3.54, -2.04, 1.86], ["Te", 3.54, 2.04, -1.86]]}}}, "notes": {"on all the methods": ["Charges from +1 to −1 were calculated, in a supercell of 54 atoms whose images lie 10.6 Å apart. There, at one mean-value k-point, away from Γ, VASP relaxed 40 defect structures with PBEsol, and then, with r²SCAN+rVV10, the best at each charge that the defect held. A relaxation stops, often at its first step in the second functional, once it is predicted to gain under 4 meV more in the first or 8 meV in the second (16 after its first step), and that gain is counted. One that runs out of steps may have up to 50 meV left. The size correction (after Kumagai and Oba) uses a static permittivity of 9 to 20 by axis. That correction takes the crystal as uniform, and served for the search's comparisons of sites, structures and spins in PBEsol and r²SCAN+rVV10, and for relaxation energies. For the formation energies and levels it was then replaced, in each functional and supercell, by a like correction for a Gaussian charge in a stack of dielectric slabs, one for each layer, with 0.5 Å of vacuum between them and the same overall permittivities. That includes a dipole across the nearest gap between layers, whose size was matched to the far atoms' potentials. None of the tests against measurements used the slabs. Of the structures in PBEsol, 24 began from random places, at charges of +1 and −1. Where PBEsol left other forms near the best there, the lowest few were relaxed in r²SCAN+rVV10 too. Last, three in PBEsol began from the best structure of a nearby charge. That stage found no clearly lower state that is counted. Since the first supercell's size can decide between close structures, one more of them, at a charge of +1, was relaxed in r²SCAN+rVV10 in a larger one too. No clearly lower state came of that.", "Each layer's mean position in its plane was held, since in a supercell one defect can make whole layers slide, as it couldn't in a large crystal.", "Only its likeliest places and some random ones were calculated, so a lower one may have been missed.", "A guest that takes a host atom's site, and leaves that atom between the others, can count as this defect too, but the search often misses such forms. The values aren't compared with those of the two as separate defects, which may cost less.", "Only the nearest neighbours are listed, so longer bonds may be left out.", "Every value leaves out spin–orbit coupling, which in r²SCAN+rVV10 hardly changes the host's gap.", "The host was relaxed with its symmetry kept. On a coarser k-mesh that both codes took, VASP's gap with the supercell's PAW files differs from our DFT code's in HSE06 by −0.004 eV (−0.3%), and in DD-RSH-CAM by +0.008 eV (+0.7%).", "DD-RSH-CAM's share of exact exchange comes from the electronic permittivity in r²SCAN, and wasn't made self-consistent. Fitted to the screening in the random-phase approximation on r²SCAN's bands, its inverse range is 1.32 Å⁻¹.", "The search can still miss a lower structure. In 91 settled defects of a random sample, twelve further random starting structures at each charge that they held lowered the least energy at some Fermi level by over 0.1 eV in 11, in r²SCAN's first supercell. The median of those falls was 0.4 eV (17% of the gap), and the largest 1.9 eV. Counting unstable charges too, 27 of 424 states fell by over 0.1 eV. This record's values include no such further random structures.", "To scale any error here, 0.1 eV is 8.4% of this crystal's gap in HSE06. The tests and other runs of ours that the methods' notes cite mostly used earlier builds of the programs."], "on r²SCAN+rVV10": ["Aligned by the mean electrostatic potential, HSE06's valence-band top lies 0.25 eV below r²SCAN+rVV10's, and its conduction-band bottom 0.08 eV above r²SCAN+rVV10's, whose gap is 0.86 eV with the supercell's settings. Unless it is said below, a deep level stays put while those edges move, so its depth changes by that edge's shift.", "With r²SCAN+rVV10, VASP also relaxed the states that are stable or nearly so in a larger supercell, of 114 atoms whose images lie 15.4 Å apart, and corrected them likewise. That changed their energies by +0.11 eV at +1, −0.04 eV at 0 and +0.05 eV at −1. In that cell they and the perfect crystal were last relaxed with four k-points in place of one, which by itself changed their energies by up to 0.01 eV, except that a state with a trapped or a widely spread carrier kept one, and takes that change from a state without it. The results include those changes, while the structures are the first cell's. Any other charge takes the change of the nearest one that was repeated. Counting from the valence-band top, the first cell alone gave (+1/−1) at 0.42 eV.", "The level (+1/−1) takes more than one electron at once (negative U), and there the charge 0 lies 0.31 eV higher by a hydrogen-like estimate.", "At a charge of −1, it has 6 Te at 2.90 Å. At a charge of +1, it has 1 Te at 2.32 Å, and one Te atom has moved 0.9 Å away from it.", "From its element at 0 K, whatever else that would form, it costs 1.38 eV less.", "Cl₂ is taken as no richer than at 1000 K and 1 bar, and all else is at 0 K.", "The supercell's shape and volume were held, and the strain around this Cl reaches its images, so the formation energies may be too high or too low.", "The chemical potentials rest on energies at 0 K in r²SCAN+rVV10, by our DFT code, of the elements, the host and any competing phases, each relaxed within its symmetry and searched for lower magnetic states in small cells. Those phases were picked from lists of known and predicted crystals by earlier calculations and learned potentials' estimates, so one may have been missed. Unmeasured cells that seem to be only the host with a little of the guest weren't counted."], "on HSE06": ["Our DFT code then relaxed the perfect cell and three of the defect's structures in HSE06, on the same lattice but without dispersion forces. The perfect cell's atoms moved by up to 0.02 Å, which gained 0.14 eV, and the defect's structures were given the same moves beforehand. The valence-band top and the gap of 1.21 eV are HSE06's by our DFT code for the crystal's own cell, whose atoms were relaxed likewise, but on a k-mesh and with its symmetry kept. That widened the gap by 0.02 eV.", "At each structure's end our DFT code searched for a lower electronic state, with the net spin free. The atoms were held in that search, so it can miss a state that is lower only once they have moved. For the states that count it found none more than 0.03 eV lower.", "With r²SCAN+rVV10, VASP also relaxed the states that are stable or nearly so in a larger supercell, of 114 atoms whose images lie 15.4 Å apart, and corrected them likewise. That changed their energies by +0.11 eV at +1, −0.04 eV at 0 and +0.05 eV at −1. In that cell they and the perfect crystal were last relaxed with four k-points in place of one, which by itself changed their energies by up to 0.01 eV, except that a state with a trapped or a widely spread carrier kept one, and takes that change from a state without it. HSE06 wasn't run in that cell, and its energies at those charges are given the same changes. Any other charge takes the change of the nearest one that was repeated.", "As the Fermi level rises through the gap, the defect's charge goes from +1 to −1. (+1/−1) lies 0.31 eV above the valence-band top and 0.90 eV below the conduction-band bottom. It takes more than one electron at once (negative U), and there the charge 0 lies 0.23 eV higher by a hydrogen-like estimate.", "Counting from the valence-band top, the study from r²SCAN+rVV10's energies, in HSE06's gap of 1.19 eV on r²SCAN's structure, has (+1/−1) at 0.39 eV.", "At a charge of −1, it has 6 Te at 2.90 Å. At a charge of +1, it has 1 Te at 2.31 Å, and one Te atom has moved 0.9 Å away from it.", "The defect's own relaxation in HSE06 gained 0.03 eV at +1, 0.13 eV at 0 and 0.01 eV at −1."], "on DD-RSH-CAM": ["Our DFT code then relaxed the perfect cell and three of the defect's structures in DD-RSH-CAM, on the same lattice but without dispersion forces. The perfect cell's atoms moved by up to 0.02 Å, which gained 0.09 eV, and the defect's structures were given the same moves beforehand. The valence-band top and the gap of 1.14 eV are DD-RSH-CAM's by our DFT code for the crystal's own cell, whose atoms were relaxed likewise, but on a k-mesh and with its symmetry kept. That widened the gap by 0.01 eV. DD-RSH-CAM's share of exact exchange falls from 100% at short range to 6% at long range, which is the inverse of the crystal's electronic permittivity, and is half way between at 0.4 Å. Where a band edge is made of d levels whose shell isn't full, DD-RSH-CAM's gap can be far too wide: by 1 to 3 eV in the monoxides from MnO to NiO (Liu et al., 2020, J. Phys.: Condens. Matter 32, 015502). In our tests it is 0.7 eV too wide in TiO₂, whose shell is empty, and in LiCoO₂, whose cobalt has no moment, it is 6.5 eV where HSE06 gives 4.2.", "At each structure's end our DFT code searched for a lower electronic state, with the net spin free. The atoms were held in that search, so it can miss a state that is lower only once they have moved. For the states that count it found none more than 0.03 eV lower.", "With r²SCAN+rVV10, VASP also relaxed the states that are stable or nearly so in a larger supercell, of 114 atoms whose images lie 15.4 Å apart, and corrected them likewise. That changed their energies by +0.11 eV at +1, −0.04 eV at 0 and +0.05 eV at −1. In that cell they and the perfect crystal were last relaxed with four k-points in place of one, which by itself changed their energies by up to 0.01 eV, except that a state with a trapped or a widely spread carrier kept one, and takes that change from a state without it. DD-RSH-CAM wasn't run in that cell, and its energies at those charges are given the same changes. Any other charge takes the change of the nearest one that was repeated.", "As the Fermi level rises through the gap, the defect's charge goes from +1 to −1. (+1/−1) lies 0.30 eV above the valence-band top and 0.84 eV below the conduction-band bottom. It takes more than one electron at once (negative U), and there the charge 0 lies 0.22 eV higher by a hydrogen-like estimate.", "Counting from the valence-band top, the study from r²SCAN+rVV10's energies, in HSE06's gap of 1.2 eV, has (+1/−1) at 0.39 eV. That puts (+1/−1) 0.80 eV below HSE06's conduction-band bottom.", "At a charge of −1, it has 6 Te at 2.90 Å. At a charge of +1, it has 1 Te at 2.31 Å, and one Te atom has moved 0.9 Å away from it.", "The defect's own relaxation in DD-RSH-CAM gained 0.02 eV at +1, 0.11 eV at 0 and 0.01 eV at −1."]}, "run_times": ["HSE06 single point, with a search for lower states, in our DFT code (54 atoms): 870 s on 8 vCPUs (AMD EPYC).", "HSE06 relaxation, with a search for lower states, in our DFT code, 4 runs (54 to 55 atoms): 1,065 to 2,906 s each on 8 vCPUs (Intel Xeon).", "HSE06 band edges of the host in our DFT code, 2 runs (6 atoms): 13 to 50 s each on 16 vCPUs (Intel Xeon).", "HSE06 relaxation of the host's own cell in our DFT code (6 atoms): 12 s on 8 vCPUs (AMD EPYC).", "DD-RSH-CAM single point, with a search for lower states, in our DFT code (54 atoms): 1,402 s on 8 vCPUs (AMD EPYC).", "DD-RSH-CAM relaxation, with a search for lower states, in our DFT code, 4 runs (54 to 55 atoms): 1,076 to 3,290 s each on 8 vCPUs (AMD EPYC, Intel Xeon).", "DD-RSH-CAM band edges of the host in our DFT code, 2 runs (6 atoms): 21 to 59 s each on 16 vCPUs (Intel Xeon).", "DD-RSH-CAM relaxation of the host's own cell in our DFT code (6 atoms): 12 s on 8 vCPUs (AMD EPYC).", "HSE06 single point of a reference in our DFT code (2 atoms): 5 s on 8 vCPUs (AMD EPYC).", "r²SCAN+rVV10 single point, with a search for lower states, in our DFT code, 3 runs (54 to 55 atoms): 200 to 262 s each on 8 vCPUs (AMD EPYC, Intel Xeon).", "r²SCAN+rVV10 single point of a reference in our DFT code (2 atoms): 4 s on 8 vCPUs (AMD EPYC)."]}